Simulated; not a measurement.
{"formula": "KVBrCl6", "space_group": "C2", "property": "refractive index and optical absorption", "method": {"name": "r²SCAN+rVV10 by independent particles, moved to HSE06's gap, without excitons, local fields, phonons or spin–orbit coupling", "program": "dft", "known_error": "We have no test on magnets, and in our tests on 54 other crystals with direct gaps over 1.2 eV, it missed the refractive index measured below the gap by 3% on average."}, "notes": ["HSE06 can hold up moments and open a false gap in a compound that is really a metal, as many with one d electron or a mixed valence are.", "The onsets share the error of HSE06's gap. In our tests on 44 magnetic insulators of 3d metals, HSE06 missed the measured gap, mostly an edge of absorption, by 0.7 eV on average, and was usually too wide.", "Coordinates of k are in the reciprocal axes of the conventional cell.", "The remaining notes are on the crystal's structure and ground state.", "Without a U, the gap in r²SCAN+rVV10 of a compound with moments on an open d shell can be several times too narrow.", "r²SCAN+rVV10 can choose the wrong magnetic order, or give one to a crystal that really has none."], "caution": "Some of these results are doubtful; see the notes after them.", "values": {"refractive_index_at_long_wavelengths": 1.93, "electronic_permittivity": 3.72, "refractive_index_at_589_nm": 2.04, "refractive_index_at_589_nm_by_polarisation": {"along b": 1.82, "at 7° from c": 1.94, "nearly perpendicular to the bc plane": 2.33}, "birefringence_at_long_wavelengths": 0.44, "birefringence_at_589_nm": 0.51, "abbe_number": null, "onset_of_direct_absorption_at_1_per_μm_eV": 2.38, "onset_above_band_gap_eV": 0.03, "onset_of_direct_absorption_at_10_per_μm_eV": 3.77, "direct_absorption_at_589_nm_per_μm": 0, "efficiency_of_an_ideal_solar_cell_0.5_μm_thick_by_direct_absorption_percent": 10.6}, "structure": {"cell": {"a": 7.44, "b": 13.056, "c": 5.814, "beta": 113.3}, "sites": [["K", "2a", 0, 0, 0], ["V", "2a", 0, 0.6563, 0], ["Br", "2b", 0, 0.2986, 0.5], ["Cl", "4c", 0.1503, 0.8014, 0.3146], ["Cl", "4c", 0.1725, 0.5399, 0.283], ["Cl", "4c", 0.2386, 0.6909, 0.8746]], "relaxed_in": "r²SCAN+rVV10", "starting_structure": "a calculated one from the Alexandria database"}, "ground_state": {"method": "r²SCAN+rVV10", "program": "dft", "energy_above_hull_meV_per_atom": 56, "magnetic_order": "ferromagnetic", "kind_of_order_is_decided_in_this_method": false}, "notes_on_the_results": {"notes": ["Every transition is moved up by 1.66 eV, which makes the least direct gap 2.36 eV, as in HSE06. That is also its band gap, to within 0.02 eV.", "The transition across r²SCAN+rVV10's least direct gap, at the zone-boundary point k = (0, 0, 0.5), is forbidden or nearly so: its Kane energy 2|p|²/m is under 0.01 eV. The first transition at that point whose mean Kane energy is 1 eV or more lies 3.03 eV higher.", "The polarisations' onsets lie close together: their spread, from where one reaches 1 per μm to where all do, is 0.08 eV.", "Up to 9 eV, the mean ε₂, smoothed by 0.1 eV, has peaks of 0.54 at 2.5 eV, 2.2 at 4.0 eV, 5.1 at 5.3 eV and 2.6 at 7.8 eV.", "The mean index doesn't rise from 656 nm to 486, where it is 2.01 and 1.90, so it has no Abbe number.", "Sunlight (AM1.5G) offers 8.2 mA/cm² above the band gap of 2.35 eV, of which a film 500 nm thick on a mirror, with no reflection at its front, absorbs 5.6. With only the radiative loss of a perfect absorber with that gap, a film's efficiency would be 10.6%. That is as uncertain as the absorption near the edge.", "The shift exceeds the gap that it corrects, so the strength of the absorption near the edge is uncertain. Where that absorption is strong, the index is uncertain too, even at long wavelengths. In a magnet one shift for all transitions is crude, and those within an ion's own shell, which colour many such crystals, are missing.", "The remaining notes are on the crystal's structure and ground state.", "The magnetic order is undecided, since the lowest states are too close to rank with confidence."]}, "run_times": {"this_property": ["HSE06 single point with band energies (9 atoms, 36 k-points, bands at 5 k-points, spin-polarised): 58 s on 16 vCPUs (Intel Xeon).", "r²SCAN+rVV10 single point with independent-particle optics (9 atoms, 160 k-points, 88 bands, k·p interpolation between the k-points, spin-polarised): 63 s on 16 vCPUs (Intel Xeon).", "r²SCAN+rVV10 single point with independent-particle optics (9 atoms, 160 k-points, 1 k-point for the optics, 20 empty bands, spin-polarised): 60 s on 16 vCPUs (Intel Xeon).", "Together these used 48 vCPU-minutes."]}}